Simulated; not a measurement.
{"fragment": "cyclo[CCHCHCHCHCH]", "formula": "C6H5", "face": "TiSi(210)", "about": "Part of a network of reactions for the thermal atomic layer deposition of TiSi on itself. The slab was cut from the crystal at rev-vdW-DF2's lattice (a = 6.520, b = 3.632, c = 4.994 Å), and is 8.2 Å thick, with its lowest 56% of atoms held and Si outermost. In rev-vdW-DF2 it had the lowest surface energy of 38 endings of 9 low-index faces that aren't polar, each in its smallest cell, at chemical potentials midway between those of the film's equilibria with its two neighbouring solids. In rev-vdW-DF2's tests of this slab with Cl, CO and an adatom, a finer k-mesh than the energies' moved an energy of adsorption by up to 0.005 eV (0.3%), a wider cell (where the site was the same) by 0.006 eV (0.4%), and more held layers by 0.03 eV (1.6%), where the percentages are of those energies' mean size.", "method": "Plane-wave PAW DFT. rev-vdW-DF2 made the structures and vibrations, from starts that learned potentials proposed, and r²SCAN+rVV10, optB88-vdW and RPBE are single points on those structures. optB88-vdW is close kin to rev-vdW-DF2, so their agreement shows little, and RPBE has no dispersion, so it binds large fragments too weakly. A star marks what is adsorbed. Each fragment is alone in its cell on a clean face, where a film that grows is crowded and rough. Energies are electronic, with no zero-point energy unless they say so. The slab is Ti32Si32, with its lowest 36 atoms held, in a cell of 0.97 nm² by 25 Å, with a dipole correction. Its k-mesh is 2×2 shifted for structures and 3×3 shifted for energies, which are extrapolated from a Gaussian smearing of 0.2 eV. Each energy had a search for lower electronic states. rev-vdW-DF2's also tested for a magnet, and the other methods have spin only where it found one. Free molecules and solids were relaxed in rev-vdW-DF2 too, in cells and meshes of their own, and each method has one cutoff for them and the slab. Atoms count as bonded within 1.22 times the sum of their covalent radii plus 0.1 Å, and hollows of different stacking aren't told apart. Wavenumbers are with the slab held still, so by the reduced mass the stretch of a bond to one of its atoms is too low, by up to about half where that atom is much the lighter.", "search": "The learned potential PET-MAD relaxed 112 starts, which were made by docking it at random sites. It then tried 96 changes to the lowest. Another learned potential relaxed 144 more starts. DFT relaxed 5 of the proposed structures.", "known_errors": ["Against 9 binding energies of H, O and small molecules on Ru, Rh and Ir, derived from measurements, the mean absolute error was 0.33 eV (29% of the mean size) in rev-vdW-DF2, 0.49 (43%) in r²SCAN+rVV10, 0.33 (29%) in optB88-vdW and 0.29 (25%) in RPBE. In rev-vdW-DF2, all of them were too strong. RPBE's error is mostly that of NH₃ and two alkanes, which it binds too weakly or not at all. In rev-vdW-DF2, 7 differences between them of over 0.2 eV (0.61 on average) were 25% off, and 100% had the right sign. So rev-vdW-DF2 missed our pass mark (0.2 eV and 25%, with differences under 50% off and 85% right in sign). Trends between faces are barely tested. No measured case had a halogen, a precursor or a large ligand, or was on Mo or a compound.", "A random 75 early fragments were searched again, about three times as hard and from another seed. In rev-vdW-DF2 that found a state over 0.1 eV lower (3% of a mean formation energy) in 6 of them, by at most 0.8 eV. The larger ones among them had had about 50 to 65 starts on PET-MAD, where later ones have 112."], "first_starts_that_became_something_else_on_PET-MAD": {"cyclo[CCCHCHCHCH]* + H*": 2, "cyclo[CCHCHCCHCH]* + H*": 1, "cyclo[CCHCCHCHCH]* + H*": 1}, "formation_energy_eV": {"reaction": "6 CH4(g) → cyclo[CCHCHCHCHCH]* + 9.5 H2(g)", "rev-vdW-DF2": 6.09, "r²SCAN+rVV10": 6.99, "optB88-vdW": 5.99, "RPBE": 7.88, "range": "1.89 eV, 28% of their mean size (1.00 eV without RPBE)", "signs": "agree"}, "in_rev-vdW-DF2": {"bonded": "C to 1 Si and 1 Ti; C to 1 Ti", "bonds_to_the_slab_Å": {"C1–Si(s)": [1.91], "C1–Ti(s)": [2.55], "C10–Ti(s)": [2.34]}, "own_bonds_Å": {"C1–C2": 1.42, "C2–C4": 1.4, "C4–C6": 1.4, "C6–C8": 1.4, "C1–C10": 1.43, "C8–C10": 1.4}, "bader_charge_e": -0.91, "bader_charges_e": {"C1": -0.78, "C2": -0.09, "C4": -0.01, "C6": -0.01, "C8": -0.0, "C10": -0.18}, "work_function_eV": {"clean": 4.59, "with_it": 3.91}, "d_band_centre_of_the_bonded_atoms_when_clean_eV": 0.99, "largest_move_of_a_slab_atom_Å": 0.2, "wavenumbers_cm-1": "63 72 146 168 216 234 390 406 609 630 664 687 782 838 927 952 966 1002 1022 1056 1146 1157 1243 1314 1397 1423 1512 1545 2898 3063 3076 3085 3103", "poses_and_their_eV_above_it_on_the_structures_mesh": [["C to 1 Si and 1 Ti; C to 1 Ti", 0.0], ["C to 1 Si and 1 Ti; C to 1 Ti", 0.03]], "structure_Å": "C1 0.00 0.00 1.40; C2 0.95 -0.93 1.91; H3 2.01 -0.78 1.71; C4 0.56 -1.97 2.76; H5 1.32 -2.66 3.12; C6 -0.77 -2.11 3.15; H7 -1.07 -2.94 3.80; C8 -1.71 -1.16 2.76; H9 -2.74 -1.21 3.11; C10 -1.33 -0.10 1.92; H11 -2.04 0.73 1.76; Ti(s) -1.85 -0.10 -0.35; Si(s) 0.34 1.34 0.08"}, "run_times": ["a search for a fragment's poses with the learned potential PET-MAD (75 atoms): 887 s on 16 vCPUs (Intel Xeon).", "relaxations with a learned potential, and not DFT (75 atoms): 35 s on one shared H100.", "rev-vdW-DF2 relaxation of a slab, 6 runs (64 to 75 atoms): 52 to 691 s each on 16 vCPUs (AMD EPYC, Intel Xeon).", "rev-vdW-DF2 single point on a slab, with a search for lower electronic states, 3 runs (64 to 75 atoms): 60 to 350 s each on 16 vCPUs (AMD EPYC, Intel Xeon).", "r²SCAN+rVV10 single point on a slab, with a search for lower electronic states, 2 runs (64 to 75 atoms): 87 to 346 s each on 16 vCPUs (AMD EPYC, Intel Xeon).", "optB88-vdW single point on a slab, with a search for lower electronic states, 2 runs (64 to 75 atoms): 50 to 72 s each on 16 vCPUs (AMD EPYC, Intel Xeon).", "RPBE single point on a slab, with a search for lower electronic states, 2 runs (64 to 75 atoms): 32 to 161 s each on 16 vCPUs (Intel Xeon).", "rev-vdW-DF2 force constants of an adsorbate by finite differences in the DFT code, 2 runs (75 atoms): 479 to 487 s each on 16 vCPUs (Intel Xeon)."]}